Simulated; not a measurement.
{"formula": "Ir2AgZn3", "space_group": "Cmmm", "property": "electric field gradients and quadrupole couplings", "method": {"name": "r²SCAN", "program": "dft", "known_error": "These runs use's own PAW data, which differ from the ground state's."}, "notes": ["The gradients are for atoms at rest. Vzz is the tensor's principal value of largest size. A coupling is the size of eQVzz/h, for the isotope's tabulated quadrupole moment Q (Stone, IAEA, INDC(NDS)-0833, 2021). A site's number counts its element's sites in the structure's order.", "Spin–orbit coupling is left out, which can move the gradients at and beside Ir. In our tests it moved some heavy elements' by next to nothing, and Bi's in Bi₂Se₃ by over half."], "caution": "Some of these results are doubtful; see the notes after them.", "structure": {"cell": {"a": 4.255, "b": 12.868, "c": 3.075}, "sites": [["Ir", "4i", 0, 0.34, 0], ["Ag", "2a", 0, 0, 0], ["Zn", "2c", 0.5, 0, 0.5], ["Zn", "4j", 0, 0.1763, 0.5]], "relaxed_in": "r²SCAN", "starting_structure": "a calculated one from the Alexandria database"}, "values": {"sites": {"Ir": {"Vzz_1e21_V_per_m2": -5.62, "asymmetry": 0.12, "Vzz_axis": "along c", "isotope": "191Ir", "quadrupole_coupling_size_MHz": 111, "highest_NQR_line_MHz": 55.6}, "Ag": {"Vzz_1e21_V_per_m2": 10.3, "asymmetry": 0.2}, "Zn1": {"Vzz_1e21_V_per_m2": 7.33, "asymmetry": 0.44, "isotope": "67Zn", "quadrupole_coupling_size_MHz": 21.6, "highest_NQR_line_MHz": 6.27}, "Zn2": {"Vzz_1e21_V_per_m2": 2.73, "asymmetry": 0.79, "isotope": "67Zn", "quadrupole_coupling_size_MHz": 8.06, "highest_NQR_line_MHz": 2.21}}}, "ground_state": {"method": "r²SCAN", "program": "dft", "energy_above_hull_meV_per_atom": 38, "magnetic_order": "none"}, "notes_on_the_results": {"notes": ["By Löwdin's projections in the DFT code, Ir's d orbitals hold 8.56 electrons, and dxy + dx²−y² − (dxz + dyz)/2 − dz² is +0.10, with z along the axis of Vzz. These counts move charge from anions to cations, so they compare only between sites with like neighbours, and to about 0.03 electron. A positive imbalance makes Vzz more positive, but uneven p orbitals, which aren't counted, often outweigh it.", "The gradient at Ir is less sure than the known error says.", "At Ag, Zn1 and Zn2, a coarser mesh of k-points may change the gradient by up to a quarter, or by 0.04 × 10²¹ V/m² where it is small."]}, "run_times": {"this_property": ["r²SCAN single point with electric field gradients (6 atoms, 4,800 k-points): 49 s on 4 vCPUs (Intel Xeon).", "r²SCAN single point with electric field gradients on a coarser k-mesh as a check (6 atoms, 2,100 k-points): 15 s on 4 vCPUs (AMD EPYC).", "r²SCAN single point (6 atoms, 1,080 k-points): 26 s on 4 vCPUs (AMD EPYC).", "Together these used 6.0 vCPU-minutes."]}}